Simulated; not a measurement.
{"formula": "Li3Mn2TiS6", "space_group": "C2/m", "property": "band gap", "method": {"name": "HSE06, without phonons or spin–orbit coupling", "program": "dft", "known_error": "In our tests HSE06 left no gap in two magnets that are measured to have one of about 1 eV or more."}, "notes": ["The calculation keeps the crystal's symmetry, so it could miss a gap that needs orbitals or charges to order, or atoms to pair.", "The remaining notes are on the crystal's structure and ground state.", "Without a U, r²SCAN can turn an insulating sulfide or selenide with moments into a metal, as r²SCAN did GaV₄S₈ in our tests, though most such metals had no gap in HSE06 either.", "r²SCAN can give a metal moments that are too large, or that the real one lacks, and can choose the wrong order."], "caution": "The crystal's structure or ground state is in some doubt; see the notes after the results.", "values": {"band_gap_eV": 0.0}, "structure": {"cell": {"a": 16.05, "b": 3.499, "c": 7.275, "beta": 103.93}, "sites": [["Li", "2a", 0, 0, 0], ["Li", "4i", 0.3313, 0, 0.6657], ["Mn", "4i", 0.3303, 0, 0.1573], ["Ti", "2c", 0, 0, 0.5], ["S", "4i", 0.1588, 0, 0.5982], ["S", "4i", 0.1653, 0, 0.0698], ["S", "4i", 0.4974, 0, 0.7308]], "relaxed_in": "r²SCAN", "starting_structure": "a calculated one, made by putting other elements into a structure from the Materials Project or the Crystallography Open Database and relaxing it with the learned potential PET-OMat"}, "ground_state": {"method": "r²SCAN", "program": "dft", "energy_above_hull_meV_per_atom": 23, "band_gap_eV": 0.0, "magnetic_order": "antiferromagnetic"}, "notes_on_the_results": {"notes": ["The remaining notes are on the crystal's structure and ground state.", "In its magnetic order, a distortion strains the crystal by up to 0.4% and shifts atoms by up to 0.02 Å, which is averaged out in the structure that is given."]}, "run_times": {"this_property": ["HSE06 single point with band energies, 2 runs (24 atoms, 48 k-points, bands at 8 k-points, spin-polarised): 43 s to 1.7 min each on 32 vCPUs.", "PBEsol+U single point, 2 runs (24 atoms, 8 k-points, spin-polarised): 8 to 15 s each on 4 vCPUs (Intel Xeon).", "PBEsol+U search for the lowest filling of the orbitals (24 atoms, 8 k-points, spin-polarised, light settings): 26 s on 4 vCPUs (AMD EPYC).", "Together these used 80 vCPU-minutes."]}}